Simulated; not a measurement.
{"formula": "C15H13ClN2O2", "space_group": "P-1", "property": "band gap", "method": {"name": "HSE06, without phonons or spin–orbit coupling, but for the values that name the coupling", "program": "dft", "known_error": ""}, "notes": ["HSE06's band edges were sought on its k-mesh, at points where the ground state's bands lie at or near their edges, and where its own levels pointed to a narrower gap. So a place that symmetry doesn't fix is usually taken from those bands, and is only rough.", "Coordinates of k are in the reciprocal axes of the conventional cell."], "values": {"band_gap_eV": 3.46, "gap_type": "indirect", "valence_top_at": "zone-boundary point k = (0, 0.5, 0)", "conduction_bottom_at": "zone-boundary point k = (0, 0.5, −0.5)", "least_direct_gap_eV": 3.51, "least_direct_gap_at": "near k = (0.11, −0.37, 0.15)", "band_gap_with_spin_orbit_eV": 3.46}, "structure": {"cell": {"a": 4.967, "b": 10.791, "c": 12.515, "alpha": 106.13, "beta": 94.62, "gamma": 93.42}, "sites": [["C", "2i", 0.0063, 0.0921, 0.3886], ["C", "2i", 0.052, 0.0995, 0.8166], ["C", "2i", 0.0767, 0.1997, 0.9226], ["C", "2i", 0.1509, 0.0042, 0.2052], ["C", "2i", 0.1785, 0.0996, 0.3081], ["C", "2i", 0.1978, 0.0084, 0.6327], ["C", "2i", 0.2255, 0.1027, 0.7347], ["C", "2i", 0.2687, 0.6971, 0.3355], ["C", "2i", 0.3021, 0.6121, 0.2325], ["C", "2i", 0.3558, 0.4854, 0.6796], ["C", "2i", 0.387, 0.4006, 0.5762], ["C", "2i", 0.4249, 0.6909, 0.4308], ["C", "2i", 0.4728, 0.5697, 0.8884], ["C", "2i", 0.5017, 0.1143, 0.1408], ["C", "2i", 0.4917, 0.5201, 0.2231], ["H", "2i", 0.0341, 0.1656, 0.4687], ["H", "2i", 0.0954, 0.7912, 0.0276], ["H", "2i", 0.1099, 0.3871, 0.0869], ["H", "2i", 0.1224, 0.7686, 0.3409], ["H", "2i", 0.184, 0.6171, 0.1572], ["H", "2i", 0.3342, 0.1789, 0.3252], ["H", "2i", 0.2672, 0.4084, 0.5025], ["H", "2i", 0.3323, 0.0139, 0.5698], ["H", "2i", 0.3811, 0.1824, 0.753], ["H", "2i", 0.3471, 0.8825, 0.7901], ["H", "2i", 0.4017, 0.2042, 0.1589], ["H", "2i", 0.3994, 0.7568, 0.5116], ["H", "2i", 0.4035, 0.8989, 0.9364], ["O", "2i", 0.2503, 0.587, 0.9238], ["O", "2i", 0.3059, 0.0061, 0.122], ["N", "2i", 0.2918, 0.3672, 0.0553], ["N", "2i", 0.2955, 0.276, 0.9554], ["Cl", "2i", 0.1347, 0.6054, 0.6828]], "relaxed_in": "r²SCAN+rVV10", "starting_structure": "a measured one from the Crystallography Open Database"}, "ground_state": {"method": "r²SCAN+rVV10", "program": "dft", "energy_above_hull_meV_per_atom": 284, "band_gap_eV": 2.68, "magnetic_order": "none"}, "notes_on_the_results": {"notes": ["At their nearest, the two edges' k-points lie 0.26 Å⁻¹ apart.", "Spin–orbit coupling doesn't change the gap in r²SCAN on this structure, and so is taken not to change HSE06's.", "The remaining notes are on the crystal's structure and ground state.", "Its volume ends 7% smaller and its cell's b ends 6% shorter than in the measured structure from which it began. The calculation leaves out thermal and zero-point expansion."]}, "run_times": {"this_property": ["HSE06 single point with band energies (66 atoms, 20 k-points, bands at 8 k-points): 1.9 min on 32 vCPUs (Intel Xeon).", "r²SCAN single point, 2 runs (66 atoms): 13 s (16 k-points) and 16 s (72 k-points) on 16 vCPUs.", "r²SCAN single point with band energies, 3 runs (66 atoms, 16 k-points): from 15 s (bands at 15 k-points) to 36 s (bands at 67 k-points) on 16 vCPUs, summing to 78 s.", "r²SCAN+SOC single point with band energies (66 atoms, 16 k-points, with a search for the band edges over many further k-points): 44 s on 16 vCPUs (Intel Xeon).", "Together these used 1.7 vCPU-hours.", "Of these, the runs added for a study of the band edges with spin–orbit coupling (methods run: r²SCAN, r²SCAN+SOC) used 40 vCPU-minutes.", "A calculation may also rest on runs that weren't added for it."]}}